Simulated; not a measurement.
{"formula": "Fe2Pd9Zn", "space_group": "P4/mmm", "property": "magnetic ground state among collinear orders", "method": {"name": "r²SCAN", "program": "dft", "known_error": "On metals of V to Ni other than oxides and halides in our tests, it told rightly whether a magnet has a net moment or is an antiferromagnet in 82 of 96, made strong magnets' net moments 14% too large on average, and gave moments to 13 of 22 that have no magnetic order. Its competing phases and elements may have used any of our builds. Put on one zero, their energies agreed within 0.13 meV per atom in nine of ten, but about one magnetic run in fifty ended in another state."}, "notes": ["The moments are spins alone, and a site's is that within a sphere whose radius is about 0.4 of its atom's shortest bond.", "A label such as Pd1 counts that element's sites, in the structure's order.", "Moments that are too large can reverse the polarisation's sign, as they do in iron.", "r²SCAN puts the magnetic metals Cr, Fe and Co too low in energy beside many of their compounds, so one that has been made can seem unstable, most of all where that element is among its competing phases.", "In our tests r²SCAN made most magnetic metals' net moments too large, a few by over half. A weak moment can be several times too large, and even a large one may not be real."], "caution": "Some of these results are doubtful; see the notes after them.", "structure": {"cell": {"a": 3.865, "c": 11.587}, "sites": [["Fe", "2g", 0, 0, 0.3302], ["Pd", "1c", 0.5, 0.5, 0], ["Pd", "2e", 0, 0.5, 0.5], ["Pd", "2h", 0.5, 0.5, 0.335], ["Pd", "4i", 0, 0.5, 0.1695], ["Zn", "1a", 0, 0, 0]], "relaxed_in": "r²SCAN", "starting_structure": "a calculated one from the Alexandria database"}, "values": {"magnetic_order": "ferromagnetic", "kind_of_order_is_decided_in_this_method": true, "net_moment_μB_per_formula_unit": 9.22, "magnetisation_T": 0.62, "site_moments_μB": {"Fe": 3.53, "Pd1": 0.15, "Pd2": 0.35, "Pd3": 0.34, "Pd4": 0.28}, "spin_polarisation_at_fermi_level_percent": -50, "list_of_orders": [{"order": "parallel spins", "energy_meV_per_magnetic_atom": 0}, {"order": "spins opposed in none of the Fe–Fe pairs at 3.86 Å, none at 3.94 Å and all at 7.65 Å", "energy_meV_per_magnetic_atom": 2.8}, {"order": "spins opposed in none of the Fe–Fe pairs at 3.86 Å, all at 3.94 Å and none at 7.65 Å", "energy_meV_per_magnetic_atom": 68}, {"order": "spins opposed in 1/4 of the Fe–Fe pairs at 3.86 Å, none at 3.94 Å and none at 7.65 Å", "energy_meV_per_magnetic_atom": 75}, {"order": "spins opposed in all of the Fe–Fe pairs at 3.86 Å, none at 3.94 Å and none at 7.65 Å", "energy_meV_per_magnetic_atom": 132}]}, "ground_state": {"method": "r²SCAN", "program": "dft", "energy_above_hull_meV_per_atom": 23}, "notes_on_the_results": {"notes": ["By their coarse meshes of k-points, the list's energies can be several meV off.", "The polarisation is averaged over about 0.1 eV, and is negative since it favours the minority spin.", "This is the lowest state found from 15 collinear starts. The list's distances and energies, per Fe, are from rougher runs with fewer k-points, on the structure relaxed from parallel spins. With the two compared states relaxed and with the full k-points, the best other state lies 13.6 meV per Fe higher. The list leaves out further states, from +96 up."]}}